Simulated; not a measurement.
{"formula": "AlAsSe3", "space_group": "C2/m", "property": "electronic permittivity and Born charges", "method": {"name": "HSE06 perturbation theory, with the ions held, on the structure from r²SCAN+rVV10", "program": "dft", "known_error": "In our tests of HSE06 on 19 crystals without moments, the electronic permittivity was typically 2% from the measured one, and at worst 35% too low."}, "notes": ["The indices and the reflectance, at normal incidence, hold well below the gap and above the vibrations, and the polarisability is by Clausius and Mossotti's relation. A single permittivity is a mean over directions, and the single index and the reflectance follow from the mean electronic permittivity. The principal indices are listed lowest first, and the birefringence is their spread.", "Tensors have x along a and y in the plane of a and b, and a Born tensor is that of the atom at its site's listed position, with a row for each direction of the field. An element's sites are numbered in the structure's order.", "The structure's stability wasn't tested in HSE06."], "caution": "Some of these results are doubtful; see the notes after them.", "values": {"electronic_permittivity": 6.15, "refractive_index": 2.48, "principal_refractive_indices": [2.136, 2.568, 2.702], "birefringence": 0.565, "reflectance_below_the_gap": 0.181, "electronic_polarisability_Å3_per_formula_unit": 20.0, "electronic_permittivity_tensor": [[6.16, 0, 0.83], [0, 7.3, 0], [0.83, 0, 5.0]], "born_charges_e": [{"site": "Al", "mean": 2.52, "tensor": [[1.66, 0, 1.59], [0, 3.52, 0], [0.57, 0, 2.38]]}, {"site": "As", "mean": 1.48, "tensor": [[2.23, 0, -0.05], [0, 1.74, 0], [0.31, 0, 0.45]]}, {"site": "Se1", "mean": -0.79, "tensor": [[-0.18, 0, -0.34], [0, -1.71, 0], [-0.12, 0, -0.47]]}, {"site": "Se2", "mean": -1.81, "tensor": [[-1.84, 0, -0.54], [0, -2.09, 0], [-0.14, 0, -1.49]]}, {"site": "Se3", "mean": -1.4, "tensor": [[-1.87, 0, -0.65], [0, -1.46, 0], [-0.63, 0, -0.88]]}]}, "structure": {"cell": {"a": 17.169, "b": 3.52, "c": 10.096, "beta": 119.74}, "sites": [["Al", "4i", 0.1634, 0, 0.4056], ["As", "4i", 0.4473, 0, 0.2508], ["Se", "4i", 0.1409, 0, 0.9237], ["Se", "4i", 0.3017, 0, 0.3954], ["Se", "4i", 0.4249, 0, 0.7931]], "relaxed_in": "r²SCAN+rVV10", "starting_structure": "a calculated one from the Alexandria database"}, "ground_state": {"method": "r²SCAN+rVV10", "program": "dft", "energy_above_hull_meV_per_atom": 82, "magnetic_order": "none"}, "notes_on_the_results": {"notes": ["Those differ slightly, which adds to the error of any difference between the runs, and can by itself fail a check.", "The field's first k-mesh was too coarse, so HSE06's response is from a finer one.", "Where the gap without exact exchange is narrow or closed, as it is here, HSE06's electronic permittivity can be far off.", "The remaining notes are on the crystal's structure and ground state.", "At its size, the gap in r²SCAN+rVV10 is typically 20 to 40% too narrow, by our tests, and can be under half the real one."]}, "run_times": {"this_property": ["HSE06 single point (10 atoms, 36 k-points): 21 s on 16 vCPUs (Intel Xeon).", "HSE06 DFPT permittivity and Born charges with their ground state (10 atoms, 36 k-points): 10 min on 32 vCPUs (Intel Xeon).", "r²SCAN DFPT permittivity and Born charges with their ground state (10 atoms, 36 k-points): 2.0 min on 16 vCPUs (Intel Xeon).", "r²SCAN DFPT permittivity and Born charges with their ground state (10 atoms, 81 k-points, 648-point k-mesh for the density and further k-points of its own for the field's response): 2.8 min on 16 vCPUs (AMD EPYC).", "HSE06 DFPT permittivity and Born charges with their ground state (10 atoms, 120 k-points, further k-points of its own for the field's response): 7.0 min on 32 vCPUs (Intel Xeon).", "Together these used 11 vCPU-hours."]}}